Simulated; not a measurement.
{"formula": "RbH", "space_group": "Fm-3m", "property": "relaxed structure and ground state", "method": {"name": "optB88-vdW", "program": "VASP 6.6.1", "in_general": "The crystal is relaxed with density functional theory in VASP, a plane-wave PAW code, using optB88-vdW, a nonlocal van der Waals functional, with spin. DFT starts from a learned potential's guess (PET-MAD or PET-OMat) where that lies near the starting structure, and from the starting structure too where the guess goes far. A few collinear magnetic orders are tried wherever a moment survives, and the relaxation keeps the starting symmetry unless such an order lowers it. All this is at 0 K, for perfectly ordered crystals, without zero-point energy, spin–orbit coupling or a Hubbard U. VASP gives the energies, forces and stresses, and our own optimiser moves the atoms and the cell, with the stress corrected for the finite cutoff."}, "structure": {"cell": {"a": 5.936}, "sites": [["Rb", "4a", 0, 0, 0], ["H", "4b", 0.5, 0.5, 0.5]], "relaxed_in": "optB88-vdW", "starting_structure": "a measured one, of the deuterated compound, from the Crystallography Open Database", "before_relaxation": {"space_group": "Fm-3m", "cell": {"a": 6.026}, "sites": [["Rb", "4a", 0, 0, 0], ["H", "4b", 0.5, 0.5, 0.5]]}}, "values": {"volume_Å3_per_atom": 26.15, "density_g_per_cm3": 2.75, "formation_energy_eV_per_atom": -0.298, "band_gap_eV": 2.92, "least_direct_gap_eV": 2.92, "magnetic_order": "none"}, "measured": ["Measured at 298 K: a = 6.026 Å (Fahlquist et al., Journal of the American Chemical Society, 2011; COD 4106785). That crystal had deuterium in place of hydrogen. The relaxed volume is 4.4% smaller."], "notes_on_the_results": {"notes": ["Relaxed RbH: space group Fm-3m, 2 atoms in the primitive cell, 26.15 Å³ per atom, 2.75 g/cm³", "Neighbours: Rb has 6 H at 2.97 Å [RbH₆ octahedron]. H has 6 Rb at 2.97 Å.", "Formation energy: −0.298 eV per atom, from bcc Rb (space group Im-3m) and H₂ molecules.", "Magnetism: no moments survive from a start with parallel spins.", "Band gap (optB88-vdW): 2.92 eV, direct, at L."]}, "run_times": {"this_calculation": ["VASP, optB88-vdW single point (2 atoms, 5×5×5 k-mesh, spin-polarised, light settings): 20 s on 16 vCPUs (AMD EPYC).", "The learned potential PET-OMat, finite-difference Hessian to precondition DFT's relaxation, 2 runs (2 atoms): 6 to 7 s each on 4 vCPUs (Intel Xeon).", "VASP, optB88-vdW relaxation, 2 runs (2 atoms): 32 s (7×7×7 k-mesh, 3 steps) and 40 s (5×5×5 k-mesh, 4 steps) on 16 vCPUs (AMD EPYC).", "VASP, optB88-vdW single point with band energies (2 atoms, 6×6×6 k-mesh, bands at 50 k-points): 18 s on 16 vCPUs (AMD EPYC).", "Together these used 30 vCPU-minutes."]}}